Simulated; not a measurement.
{"formula": "Ti2FeRu4RhB2", "space_group": "P2/m", "property": "orbital make-up of the electronic states", "method": {"name": "r²SCAN, with Löwdin's projections of the states", "program": "our DFT code", "known_error": "In our tests on 61 crystals, our DFT code and VASP agreed within 0.05 eV on a centre and 1 point on a share nine times in ten, but another choice of orbitals often changes a share by 10 to 60% of itself, and typically moves a centre by 0.1 eV, or by 0.3 for an early metal's d and 0.7 for a metal's p."}, "notes": ["Our DFT code projects the states on free atoms' orbitals, made orthogonal by Löwdin's method, and our own script averages over energy, so counts and shares are approximate.", "A shell's centre is the mean energy of the middle 80% of its filled states, over all its element's atoms, and its marks are the means around their 10% and 90% points. Its count includes its share of the bonds, so a formally empty shell has one too.", "Energies are from the Fermi level, and states are counted down to −12 eV, or −17 for Ti 3d and B 2p. A shell may have gaps between its marks, so its centre is a mean and needn't be a level. Weight in a distant band can pull a mark far out, and the centre too.", "Densities of states are of both spins, and are converged to about 5%, except beside narrow peaks and in dips. Those at the Fermi level are averaged over about 0.1 eV, so beside a steep edge they take in its tail.", "The rest of the states lies in shells that aren't named, such as most elements' outer s, or in no orbital, as between the atoms. Most metals' empty p shells aren't projected on, so their neighbours' counts and shares take in part of that weight.", "The remaining notes are on the crystal's structure and ground state.", "r²SCAN can give a metal moments that are too large, or that the real one lacks, and can choose the wrong order."], "structure": {"cell": {"a": 9.081, "b": 2.976, "c": 9.158, "beta": 90.15}, "sites": [["Ti", "2m", 0.1757, 0, 0.3295], ["Ti", "2m", 0.3264, 0, 0.8189], ["Fe", "1a", 0, 0, 0], ["Fe", "1g", 0.5, 0, 0.5], ["Ru", "1e", 0.5, 0.5, 0], ["Ru", "1f", 0, 0.5, 0.5], ["Ru", "2n", 0.0735, 0.5, 0.7885], ["Ru", "2n", 0.2885, 0.5, 0.5743], ["Ru", "2n", 0.424, 0.5, 0.288], ["Rh", "2n", 0.2131, 0.5, 0.0739], ["B", "2m", 0.1243, 0, 0.6267], ["B", "2m", 0.3787, 0, 0.1275]], "relaxed_in": "r²SCAN", "starting_structure": "a calculated one from the Materials Project"}, "values": {"filled_shells": {"Ti 3d": {"electrons_per_atom": 2.7, "centre_eV": -2.27, "lower_mark_eV": -4.9, "upper_mark_eV": -0.5}, "Fe 3d": {"electrons_per_atom": 6.4, "centre_eV": -3.52, "lower_mark_eV": -5.3, "upper_mark_eV": -1.3}, "Ru 4d": {"electrons_per_atom": 7.3, "centre_eV": -2.93, "lower_mark_eV": -5.7, "upper_mark_eV": -0.8}, "Rh 4d": {"electrons_per_atom": 8.2, "centre_eV": -3.24, "lower_mark_eV": -5.6, "upper_mark_eV": -1.2}, "B 2p": {"electrons_per_atom": 2.5, "centre_eV": -4.41, "lower_mark_eV": -6.3, "upper_mark_eV": -1.3}}, "states_at_the_fermi_level_per_eV_per_atom": 0.38, "mean_states_per_eV_per_atom_in_ranges_from_the_fermi_level": {"−1.5 to 0 eV": 0.81, "−0.3 to 0 eV": 0.44, "0 to 0.3 eV": 0.36, "0 to 1.5 eV": 0.69}, "shares_at_the_fermi_level_percent": {"Ru 4d": 46, "Ti 3d": 20, "Fe 3d": 8, "Rh 4d": 8, "B 2p": 5, "the rest": 12}, "states_at_the_fermi_level_per_eV_per_atom_of_its_element": {"Ti 3d": 0.39, "Fe 3d": 0.32, "Ru 4d": 0.43, "Rh 4d": 0.32, "B 2p": 0.086}}, "ground_state": {"method": "r²SCAN", "program": "our DFT code", "energy_above_hull_meV_per_atom": 0, "magnetic_order": "ferrimagnetic"}, "notes_on_the_results": {"notes": ["Within 1.5 eV of the Fermi level the density of states, per eV and atom and averaged over about 0.1 eV, is highest (1.38) at +1.45 eV. Within 1.5 eV of the Fermi level it is lowest (0.35) at +0.20 eV."]}, "run_times": {"this_property": ["Our DFT code, r²SCAN single point with density of states (20 atoms, 192 k-points, 1,232-point k-mesh for the density of states, spin-polarised): 3.2 min on 16 vCPUs (AMD EPYC)."]}}